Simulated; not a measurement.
{"fragment": "AlH(iPr-amd)", "formula": "AlC8H18N2", "abbreviations": {"iPr-amd": "N,N'-diisopropylacetamidinate, C8H17N2"}, "face": "Cu(111)", "about": "Part of a network of reactions for the thermal atomic layer deposition of Cu on itself. The slab was cut from the crystal at rev-vdW-DF2's lattice (a = 3.608 Å), and is 6.2 Å thick, with its lowest 50% of atoms held. In rev-vdW-DF2's tests of this slab with Cl, CO and an adatom, a finer k-mesh than the energies' moved an energy of adsorption by up to 0.02 eV (1.4%), a wider cell (where the site was the same) by 0.03 eV (2.2%), and more held layers by 0.04 eV (3.0%), where the percentages are of those energies' mean size.", "method": "Plane-wave PAW DFT. rev-vdW-DF2 made the structures and vibrations, from starts that learned potentials proposed, and r²SCAN+rVV10, optB88-vdW and RPBE are single points on those structures. optB88-vdW is close kin to rev-vdW-DF2, so their agreement shows little, and RPBE has no dispersion, so it binds large fragments too weakly. A star marks what is adsorbed. Each fragment is alone in its cell on a clean face, where a film that grows is crowded and rough. Energies are electronic, with no zero-point energy unless they say so. The slab is Cu100, with its lowest 50 atoms held, in a cell of 1.41 nm² by 25 Å, with a dipole correction. Its k-mesh is 2×2 shifted for structures and 3×3 shifted for energies, which are extrapolated from a Gaussian smearing of 0.2 eV. Each energy had a search for lower electronic states. rev-vdW-DF2's also tested for a magnet, and the other methods have spin only where it found one. Free molecules and solids were relaxed in rev-vdW-DF2 too, in cells and meshes of their own, and each method has one cutoff for them and the slab. Atoms count as bonded within 1.22 times the sum of their covalent radii plus 0.1 Å, and hollows of different stacking aren't told apart. Wavenumbers are with the slab held still, so by the reduced mass the stretch of a bond to one of its atoms is too low, by up to about half where that atom is much the lighter.", "search": "The learned potential PET-MAD relaxed 112 starts, which were made by docking it at random sites. It then tried 96 changes to the lowest. Another learned potential relaxed 144 more starts. DFT relaxed 4 of the proposed structures.", "known_errors": ["Against 9 binding energies of H, O and small molecules on Ru, Rh and Ir, derived from measurements, the mean absolute error was 0.33 eV (29% of the mean size) in rev-vdW-DF2, 0.49 (43%) in r²SCAN+rVV10, 0.33 (29%) in optB88-vdW and 0.29 (25%) in RPBE. In rev-vdW-DF2, all of them were too strong. RPBE's error is mostly that of NH₃ and two alkanes, which it binds too weakly or not at all. In rev-vdW-DF2, 7 differences between them of over 0.2 eV (0.61 on average) were 25% off, and 100% had the right sign. So rev-vdW-DF2 missed our pass mark (0.2 eV and 25%, with differences under 50% off and 85% right in sign). Trends between faces are barely tested. No measured case had a halogen, a precursor or a large ligand, or was on Mo or a compound.", "In all 26 whole reactions that were checked against tabulated enthalpies (of metal halides, carbonyls and RuO₄), all four methods put the way from the gaseous precursor to the film too far uphill, by a mean 1.6 to 1.9 eV a molecule (47% to 57% of the mean size). Their spread doesn't show this error, and how it's shared among the steps is unknown.", "A random 75 early fragments were searched again, about three times as hard and from another seed. In rev-vdW-DF2 that found a state over 0.1 eV lower (3% of a mean formation energy) in 6 of them, by at most 0.8 eV. The larger ones among them had had about 50 to 65 starts on PET-MAD, where later ones have 112."], "first_starts_that_became_something_else_on_PET-MAD": {"Al(iPr-amd)* + H*": 49}, "formation_energy_eV": {"reaction": "Al(solid) + 8 CH4(g) + 2 NH3(g) → AlH(iPr-amd)* + 10 H2(g)", "rev-vdW-DF2": 4.33, "r²SCAN+rVV10": 4.85, "optB88-vdW": 3.98, "RPBE": 7.35, "range": "3.37 eV, 66% of their mean size (0.87 eV without RPBE)", "signs": "agree"}, "in_rev-vdW-DF2": {"bonded": "Al to 3 Cu; H to 1 Cu", "bonds_to_the_slab_Å": {"Al1–Cu(s)": [2.45, 2.48, 2.59], "H29–Cu(s)": [1.65]}, "own_bonds_Å": {"Al1–C6": 2.35, "C2–C6": 1.5, "Al1–N7": 1.94, "C6–N7": 1.34, "N7–C8": 1.46, "C8–C10": 1.53, "C8–C14": 1.53, "Al1–N18": 1.93, "C6–N18": 1.34, "N18–C19": 1.46, "C19–C21": 1.53, "C19–C25": 1.53, "Al1–H29": 1.77}, "bader_charge_e": 0.61, "bader_charges_e": {"Al1": 2.03, "C2": 0.02, "C6": 0.98, "N7": -1.36, "C8": 0.39, "C10": 0.02, "C14": 0.01, "N18": -1.36, "C19": 0.39, "C21": 0.02, "C25": 0.01}, "work_function_eV": {"clean": 5.04, "with_it": 3.69}, "d_band_centre_of_the_bonded_atoms_when_clean_eV": -2.45, "largest_move_of_a_slab_atom_Å": 0.15, "wavenumbers_cm-1": "21 39 45 59 67 73 81 96 99 105 115 171 208 212 222 225 259 259 270 291 383 390 409 412 434 459 494 551 568 613 812 821 869 894 895 914 922 925 1008 1010 1060 1089 1109 1116 1130 1150 1158 1239 1294 1295 1297 1324 1332 1342 1343 1351 1360 1362 1407 1419 1420 1421 1421 1431 1432 1436 1442 1443 1470 1486 2890 2896 2903 2906 2913 2918 2959 2978 2978 2984 2986 3003 3005 3015 3018 3019 3067", "structure_Å": "Al1 0.00 0.00 2.05; C2 -0.87 -0.76 5.72; H3 -0.03 -0.55 6.39; H4 -1.74 -0.20 6.06; H5 -1.09 -1.84 5.80; C6 -0.50 -0.42 4.31; N7 -1.00 0.60 3.60; C8 -2.00 1.55 4.08; H9 -1.91 1.62 5.18; C10 -1.71 2.93 3.50; H11 -0.70 3.27 3.77; H12 -1.78 2.91 2.40; H13 -2.44 3.67 3.87; C14 -3.42 1.07 3.73; H15 -3.63 0.08 4.16; H16 -3.54 1.00 2.64; H17 -4.17 1.78 4.11; N18 0.39 -1.11 3.58; C19 1.13 -2.27 4.07; H20 1.15 -2.23 5.17; C21 2.57 -2.19 3.57; H22 3.16 -3.05 3.94; H23 2.61 -2.22 2.47; H24 3.06 -1.26 3.90; C25 0.46 -3.58 3.64; H26 0.44 -3.66 2.54; H27 1.00 -4.45 4.04; H28 -0.58 -3.63 4.00; H29 1.39 1.06 1.78; Cu(s) 1.26 0.89 0.14; Cu(s) -0.09 -1.37 -0.01; Cu(s) -1.35 0.82 0.00"}, "run_times": ["a search for a fragment's poses with the learned potential PET-MAD (129 atoms): 2,887 s on 16 vCPUs (Intel Xeon).", "relaxations with a learned potential, and not DFT (129 atoms): 49 s on one shared H100.", "rev-vdW-DF2 relaxation of a slab, 5 runs (100 to 129 atoms): 52 to 674 s each on 16 vCPUs (AMD EPYC).", "rev-vdW-DF2 single point on a slab, with a search for lower electronic states, 3 runs (100 to 129 atoms): 39 to 1,248 s each on 16 vCPUs (AMD EPYC, Intel Xeon).", "r²SCAN+rVV10 single point on a slab, with a search for lower electronic states, 2 runs (100 to 129 atoms): 264 to 658 s each on 16 vCPUs (AMD EPYC, Intel Xeon).", "optB88-vdW single point on a slab, with a search for lower electronic states, 2 runs (100 to 129 atoms): 194 to 370 s each on 16 vCPUs (Intel Xeon).", "RPBE single point on a slab, with a search for lower electronic states, 2 runs (100 to 129 atoms): 118 to 221 s each on 16 vCPUs (Intel Xeon).", "rev-vdW-DF2 force constants of an adsorbate by finite differences in the DFT code, 5 runs (129 atoms): 1,535 to 2,915 s each on 16 vCPUs (AMD EPYC, Intel Xeon)."]}